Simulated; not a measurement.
{"formula": "InS", "space_group": "P6_3/mmc", "property": "electric field gradients and quadrupole couplings", "method": {"name": "r²SCAN+rVV10", "program": "dft", "known_error": "In our tests on 74 crystals, 83 quadrupole couplings of various elements lay typically 10% from the measured ones, and within 25% four times in five, though small ones can be far off."}, "notes": ["The gradients are for atoms at rest. Vzz is the tensor's principal value of largest size. A coupling is the size of eQVzz/h, for the isotope's tabulated quadrupole moment Q (Stone, IAEA, INDC(NDS)-0833, 2021).", "Spin–orbit coupling is left out, which can move the gradients at and beside In. In our tests it moved some heavy elements' by next to nothing, and Bi's in Bi₂Se₃ by over half.", "The remaining notes are on the crystal's structure and ground state.", "The gap in r²SCAN+rVV10 is typically 20 to 30% too narrow, by our tests."], "values": {"sites": {"In": {"Vzz_1e21_V_per_m2": -11.5, "asymmetry": 0.0, "Vzz_axis": "along c (towards a neighbouring In)", "isotope": "115In", "quadrupole_coupling_size_MHz": 214, "highest_NQR_line_MHz": 35.7}, "S": {"Vzz_1e21_V_per_m2": -4.45, "asymmetry": 0.0, "isotope": "33S", "quadrupole_coupling_size_MHz": 7.46, "highest_NQR_line_MHz": 3.73}}}, "structure": {"cell": {"a": 3.869, "c": 16.212}, "sites": [["In", "4e", 0, 0, 0.164], ["S", "4f", "1/3", "2/3", 0.0917]], "relaxed_in": "r²SCAN+rVV10", "starting_structure": "a calculated one from the Alexandria database"}, "ground_state": {"method": "r²SCAN+rVV10", "program": "dft", "energy_above_hull_meV_per_atom": 15, "magnetic_order": "none"}, "notes_on_the_results": {"notes": ["By Löwdin's projections, In's p orbital along the axis of Vzz holds 0.69 electrons, and the two across it 0.47 each on average. These counts move charge from anions to cations, so they compare only between sites with like neighbours, and to about 0.03 electron. In our tests such counts followed large changes of a gradient, but not always those of about 10%.", "The remaining notes are on the crystal's structure and ground state.", "The crystal lies 15 meV per atom above another structure of this formula, a measured one (COD 1540925) in space group Pnnm."]}, "run_times": {"this_property": ["r²SCAN+rVV10 single point with electric field gradients (8 atoms, 300 k-points): 10 s on 4 vCPUs (AMD EPYC).", "r²SCAN+rVV10 single point (8 atoms, 300 k-points): 13 s on 4 vCPUs (AMD EPYC).", "Together these used 92 vCPU-seconds."]}}